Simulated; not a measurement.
{"formula": "SrMoNiP2", "space_group": "I-4m2", "property": "optical response and colour of a metal", "method": {"name": "r²SCAN", "program": "dft", "known_error": "In our tests on 21 metals, its reflectance near 633 nm missed the measured one by 4 percentage points in the median, but by 19 to 28 in copper, TiN and AuAl₂, and in an earlier test by 38 in VN."}, "notes": ["The spectrum is that of independent particles, without local fields or spin–orbit coupling. The free electrons' damping isn't calculated, but taken as 0.1 eV. The transitions between bands are smeared by 0.1 eV, and their lifetimes, which would smooth peaks and dips, are left out.", "A reflectance is a flat surface's at normal incidence, and the colour is that of its mirror reflection in daylight. They and ε are means over polarisations. The film is free-standing and has that mean ε, and the sunlight is AM1.5G. The sphere is far smaller than the wavelength, and a value for a range is a mean over photon energy.", "The lowest plasmon is taken as the first energy at which ε₁ rises through zero with an ε₂ under 2, or under 5 if that zero is sharp. The strongest peak of energy loss can lie far higher. Over 8 eV ε₁ often grazes zero, so the plasmon can be many eV wide, and another zero could have counted. Its energy hasn't been tested against measurement."], "structure": {"cell": {"a": 3.915, "c": 12.121}, "sites": [["Sr", "2a", 0, 0, 0], ["Mo", "2c", 0, 0.5, 0.25], ["Ni", "2d", 0, 0.5, 0.75], ["P", "4e", 0, 0, 0.3543]], "relaxed_in": "r²SCAN", "starting_structure": "a calculated one from the Alexandria database"}, "values": {"unscreened_plasma_energy_of_free_electrons_eV": 2.79, "least_unscreened_plasma_energy_over_polarisations_eV": 2.45, "polarisation_of_plasmon_and_onset": "across c", "lowest_plasmon_eV": 17.07, "interband_onset_eV": null, "reflectance_percent": {"450 nm": 36, "550 nm": 44, "633 nm": 45, "650 nm": 46}, "permittivity_at_633_nm": {"ε1": 4.1, "ε2": 14}, "interband_ε2": {"0.5 eV": 15, "0.75 eV": 19, "1 eV": 18, "1.25 eV": 19, "1.5 eV": 15, "2 eV": 14, "3 eV": 9.1, "5 eV": 6.3}, "colour_CIELAB": {"L*": 72, "a*": -4, "b*": 7, "C*": 8}, "sunlight_absorbed_by_an_opaque_piece_percent": 55, "daylight_through_a_10_nm_film_percent": 31, "width_of_hyperbolic_range_eV": 0.0, "absorption_of_a_small_sphere_in_water_um2_per_um3": {"400 to 700 nm": 17, "700 to 1350 nm": 5.8}, "mean_interband_ε2_from_800_to_2500_nm": 18}, "ground_state": {"method": "r²SCAN", "program": "dft", "energy_above_hull_meV_per_atom": 24, "magnetic_order": "none"}, "notes_on_the_results": {"notes": ["The free electrons' plasma energy is 2.79 eV (3.0 across c and 2.4 along c). The plasmon is given for light polarised across c, where the crystal conducts best. That polarisation's ε₁ first rises through zero at 0.47 eV, but with an ε₂ of 26 that is too damped to count as a plasmon. The lowest zero that is sharp, or has little loss, is the plasmon at 17.07 eV. By axis, the lowest plasmons are: none under 8 eV (a zero at 0.47 eV is too damped) across c and 7.73 eV (a zero at 0.52 eV is too damped) along c.", "Up to 8 eV, the mean ε₂ of the transitions between bands has local peaks of 19 at 1.2 eV and 9.7 at 5.4 eV. For light polarised across c, the ε₂ of the transitions between bands is already over 1 at 0.3 eV, the lowest energy that is looked at, so no onset is given. A clear window, in which it stays under 1 just above the plasmon, is looked for only where the plasmon lies under 5 eV.", "At 633 nm, depending on the polarisation, it reflects 47% across c and 39% along c, a contrast of 9 points by the unrounded values.", "Between 0.5 and 5 eV, a small sphere of it in water absorbs with its most prominent peak at 3.40 eV, where its cross-section for each volume is 35 μm² per μm³ and ε is 0.17 + 7.4i for the polarisation that absorbs most. By 5 eV that cross-section has risen further, to 47. The sphere's plasmon needs ε₁ near −3.5 and a small ε₂.", "From 6.61 eV to 7.73 eV, ε₁ is negative for one polarisation and positive for another, and that is the widest of several such stretches. But to count as hyperbolic it has to be larger in size than ε₂ in both, and no such range is 0.05 eV wide. Within that stretch it comes nearest at 7.47 eV, where ε is 1.2 + 3.8i across c and −1.6 + 5.2i along c."]}, "run_times": {"this_property": ["r²SCAN single point with independent-particle optics (5 atoms, 800 k-points, 400-point k-mesh for the optics, 70 bands, k·p interpolation between the k-points): 43 s on 4 vCPUs (AMD EPYC)."]}}